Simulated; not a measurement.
{"material": "amorphous SiO₂/largely crystalline HfO₂ with an oxide layer of 75% Mo and 25% Ba", "family": "dipole layers between amorphous silica and largely crystalline hafnia", "design": {"dopant": "Mo", "codopant": "Ba", "share": 25}, "added_cations_1e14_per_cm2": {"Ba": 1.81, "Mo": 5.44}, "method": "Learned potentials made this structure. NEP89 quenched the two films, and PET-MAD relaxed them, and then, with every mass set to 25 u, melted the middle of the stack at 5000 K, held it at 3200 K for 4.5 ps, cooled it to 1400 K in 9 ps and then to 100 K, and relaxed it. r²SCAN at 500 eV (PAW, Γ point, dipole correction) then relaxed it for up to 12 steps, towards 0.12 eV/Å. Atoms tagged 0 stayed where the potentials put them, and those tagged 2 moved as one body. The undoped stacks' and crystalline oxides' values were calculated beforehand in the DFT code, with the same PAW files. A threshold shift is the vacuum step of a blank, which is the same stack with a layer of HfO₂, less this stack's.", "check_against_measurements": "This method missed its check: for six elements, differences between mean shifts were 0.32 V off, where 0.25 was allowed and predicting no change gives 0.44. That supports a large change's direction, and not its size. The other quantities are unchecked. No measured shift was compared for Ba. No measured shift was compared for Mo.", "limits": "There is no silicon channel, gate metal or fixed charge, and the layer was put at the interface by hand. The potentials have no explicit long-range electrostatics. PET-MAD's energies favour large dipoles more than r²SCAN's do, so it probably exaggerates differences between layers. The slab's free faces can set its gap. The melt's height is fixed by an assumed volume for each oxide, which the added thickness mostly repeats.", "note": "This is one small glass. Its step scatters from glass to glass by 0.6 to 1.2 V, depending on the layer, so only the mean of many is a prediction. A state's shares are as the DFT code divides it among the atoms, and another division would give other shares.", "zero_of_the_shifts": "The blank only adds HfO₂ to HfO₂, which should shift nothing, yet its vacuum step lies 0.26 ± 0.05 V from that of the stack with no layer, for an unknown cause. So the zero of these shifts is unsure by about that much, and those from the blank were mostly more negative than the measured ones.", "threshold_shift_of_all_cells_V": {"mean": -0.727, "standard_error": 0.089, "cells": 125, "mean_from_the_stack_with_no_layer": -0.458}, "r2SCAN": {"vacuum_step_hafnia_less_silica_eV": -0.031, "slab_gap_eV": 2.527, "highest_filled_state_shares": {"O": 0.95, "Si": 0.0, "Hf": 0.05, "Ba": 0.0, "Mo": 0.0}, "lowest_empty_state_shares": {"O": 0.41, "Si": 0.0, "Hf": 0.01, "Ba": 0.0, "Mo": 0.57}, "threshold_shift_V": -1.824, "largest_force_left_eV_per_angstrom": 0.185, "dopants": {"Ba": {"effective_coordination_number": 7.86, "oxygen_bond_angstrom": 2.802, "share_of_its_oxygens_on_Si": 0.06, "share_of_its_oxygens_on_Hf": 0.5}, "Mo": {"effective_coordination_number": 3.78, "oxygen_bond_angstrom": 1.77, "share_of_its_oxygens_on_Si": 0.17, "share_of_its_oxygens_on_Hf": 0.22}}, "Si_O_Si_bridges": 46, "oxygens_on_one_Si": 4, "O_O_bonds": 0}, "structure_from_the_learned_potentials": {"cell_angstrom": [10.5, 10.5, 31.0], "elements": "O O O O O O O O O O Si O O Si O Si O Si Si Si O O Si O Si Si O O O O O O O O O Si Si Si Si O O O O Si Si Si Si O O O O O O Si O Si Si Si O Si Si O O O Si O O O O O O O Hf O O Hf O O O Hf Hf O Hf O Hf Hf Hf Hf O Hf O O Hf O O O Hf Hf Hf O O O O O O O O O O O O Hf Hf O Hf Hf O O O Hf O O Hf O O O O O Hf O O O O O O Hf O O Hf O O O O Hf O O O Ba O O Mo O O O O O Mo O O Ba Mo Mo O O O O O O O O Mo Mo", "tags": "0000001010011001100101110011100000010111111100110101001010111010101111111112112222111122112121221122222111122212112212111111212121221221221122221111111111111111111111111111", "positions_angstrom": [[5.554, 1.892, 6.456], [6.562, 4.452, 5.948], [10.26, 9.547, 7.893], [0.335, 1.472, 9.012], [4.855, 10.169, 7.82], [3.696, 0.195, 5.48], [9.63, 4.739, 11.952], [0.95, 10.071, 5.566], [9.205, 8.875, 14.4], [6.982, 8.707, 7.921], [5.445, 3.518, 6.75], [5.68, 7.062, 15.586], [6.192, 9.398, 10.122], [2.313, 3.588, 6.384], [0.058, 5.784, 8.159], [3.349, 7.777, 9.666], [3.415, 6.917, 11.03], [0.138, 5.9, 6.544], [1.889, 1.726, 8.616], [6.442, 7.188, 14.165], [4.656, 7.613, 8.726], [2.031, 7.376, 8.818], [9.415, 7.279, 14.461], [7.998, 3.864, 10.013], [2.177, 0.62, 5.94], [10.296, 10.442, 9.222], [8.501, 2.536, 12.386], [2.53, 10.493, 12.296], [6.794, 0.89, 11.483], [8.821, 9.131, 5.863], [3.919, 3.954, 6.292], [5.776, 3.847, 8.34], [0.394, 7.495, 6.195], [2.238, 0.575, 7.548], [6.264, 9.827, 5.68], [7.257, 1.609, 12.861], [7.304, 8.705, 6.308], [2.346, 10.416, 10.683], [1.08, 6.161, 9.336], [10.337, 6.911, 13.216], [8.748, 10.493, 9.766], [6.154, 5.689, 10.243], [3.371, 9.33, 10.099], [2.9, 5.385, 11.299], [7.601, 5.665, 6.39], [6.919, 4.729, 9.144], [7.503, 10.116, 10.747], [7.292, 3.99, 15.542], [7.612, 5.646, 8.012], [2.111, 4.998, 9.904], [9.173, 5.46, 5.944], [7.968, 0.541, 13.839], [2.057, 3.175, 7.931], [10.387, 9.056, 6.351], [0.841, 9.888, 10.349], [5.102, 0.3, 6.336], [5.718, 5.379, 11.787], [5.566, 8.991, 8.686], [1.728, 5.372, 12.413], [7.996, 9.485, 13.518], [8.292, 3.929, 11.623], [7.103, 7.134, 5.853], [5.675, 6.583, 12.879], [1.957, 2.213, 5.517], [0.229, 5.895, 12.056], [1.336, 4.87, 6.034], [8.19, 9.213, 11.926], [6.941, 4.478, 12.331], [4.26, 4.625, 11.731], [0.234, 6.659, 10.624], [2.684, 1.361, 9.992], [6.606, 8.777, 13.933], [4.721, 2.848, 20.204], [10.123, 1.535, 20.009], [8.253, 6.888, 21.772], [1.26, 7.133, 23.988], [2.13, 8.886, 15.46], [8.35, 4.358, 21.599], [8.26, 5.768, 25.464], [10.01, 4.468, 25.093], [4.762, 1.884, 23.991], [4.762, 5.765, 25.46], [10.025, 5.498, 21.333], [8.118, 1.57, 21.749], [1.297, 2.813, 20.248], [8.259, 8.123, 20.084], [6.508, 9.717, 25.09], [6.513, 4.472, 25.091], [7.689, 7.494, 17.774], [6.459, 0.102, 21.38], [6.509, 8.245, 23.698], [1.24, 4.3, 21.63], [1.259, 1.883, 23.992], [1.188, 6.85, 21.825], [1.259, 8.573, 25.513], [8.258, 0.515, 25.467], [4.682, 8.027, 20.278], [10.015, 0.1, 21.396], [10.008, 9.719, 25.091], [3.011, 2.994, 23.706], [10.01, 2.995, 23.705], [8.257, 8.574, 25.51], [4.764, 3.325, 25.517], [8.648, 0.84, 16.406], [1.301, 9.567, 21.646], [4.763, 6.797, 21.888], [2.996, 1.49, 19.79], [4.757, 0.515, 25.463], [10.01, 8.244, 23.701], [3.01, 8.246, 23.701], [5.518, 2.205, 16.866], [8.26, 7.133, 23.986], [2.998, 5.395, 21.397], [6.163, 10.248, 16.988], [4.759, 7.133, 23.986], [3.011, 4.468, 25.093], [1.362, 1.62, 21.876], [1.261, 5.764, 25.461], [8.243, 9.559, 21.615], [6.519, 5.369, 21.382], [0.907, 1.11, 17.313], [5.95, 5.271, 17.619], [1.291, 8.079, 20.153], [8.177, 10.236, 18.778], [8.261, 3.326, 25.517], [9.929, 6.705, 19.737], [10.007, 5.716, 23.505], [6.068, 1.195, 19.536], [8.26, 1.882, 23.992], [4.783, 1.612, 21.805], [1.26, 3.322, 25.52], [3.003, 0.467, 23.506], [6.533, 3.768, 20.011], [3.01, 5.718, 23.506], [10.006, 0.466, 23.507], [3.004, 0.182, 21.386], [4.76, 8.573, 25.514], [6.507, 0.467, 23.506], [8.436, 2.846, 20.192], [6.398, 6.63, 19.838], [1.257, 0.514, 25.465], [6.512, 5.717, 23.503], [6.513, 2.995, 23.703], [3.009, 9.72, 25.091], [2.108, 2.705, 12.984], [8.037, 2.527, 18.214], [3.026, 9.286, 19.832], [3.518, 0.013, 17.422], [2.568, 6.239, 16.275], [10.098, 4.016, 19.72], [10.251, 1.51, 16.089], [7.959, 6.567, 14.389], [0.502, 0.886, 14.472], [3.016, 3.961, 19.827], [6.406, 9.081, 20.018], [4.734, 4.296, 21.653], [5.794, 3.147, 15.356], [1.344, 8.101, 18.01], [10.234, 6.896, 15.813], [8.894, 4.998, 17.42], [7.176, 0.824, 17.92], [2.163, 1.185, 13.68], [10.061, 9.152, 19.95], [10.215, 3.227, 15.994], [4.549, 4.262, 15.094], [4.697, 9.558, 21.732], [2.974, 6.753, 19.969], [3.364, 1.212, 14.907], [4.685, 7.922, 18.115], [6.018, 2.209, 13.696], [6.022, 6.96, 17.42], [1.49, 7.534, 16.343]]}, "structure_after_r2SCAN": {"cell_angstrom": [10.5, 10.5, 31.0], "elements": "O O O O O O O O O O Si O O Si O Si O Si Si Si O O Si O Si Si O O O O O O O O O Si Si Si Si O O O O Si Si Si Si O O O O O O Si O Si Si Si O Si Si O O O Si O O O O O O O Hf O O Hf O O O Hf Hf O Hf O Hf Hf Hf Hf O Hf O O Hf O O O Hf Hf Hf O O O O O O O O O O O O Hf Hf O Hf Hf O O O Hf O O Hf O O O O O Hf O O O O O O Hf O O Hf O O O O Hf O O O Ba O O Mo O O O O O Mo O O Ba Mo Mo O O O O O O O O Mo Mo", "tags": "0000001010011001100101110011100000010111111100110101001010111010101111111112112222111122112121221122222111122212112212111111212121221221221122221111111111111111111111111111", "positions_angstrom": [[5.554, 1.892, 6.456], [6.562, 4.452, 5.948], [10.26, 9.547, 7.893], [0.335, 1.472, 9.012], [4.855, 10.169, 7.82], [3.696, 0.195, 5.48], [9.627, 4.661, 11.923], [0.95, 10.071, 5.566], [9.132, 8.718, 14.464], [6.982, 8.707, 7.921], [5.445, 3.518, 6.75], [5.686, 6.871, 15.69], [6.2, 9.339, 10.126], [2.313, 3.588, 6.384], [0.058, 5.784, 8.159], [3.354, 7.778, 9.686], [3.415, 6.884, 11.028], [0.138, 5.9, 6.544], [1.889, 1.726, 8.616], [6.368, 7.063, 14.238], [4.656, 7.613, 8.726], [2.025, 7.39, 8.842], [9.339, 7.111, 14.471], [7.982, 3.833, 10.002], [2.177, 0.62, 5.94], [10.296, 10.442, 9.222], [8.489, 2.466, 12.383], [2.441, 10.555, 12.316], [6.821, 0.81, 11.468], [8.821, 9.131, 5.863], [3.919, 3.954, 6.292], [5.776, 3.847, 8.34], [0.394, 7.495, 6.195], [2.238, 0.575, 7.548], [6.264, 9.827, 5.68], [7.268, 1.506, 12.852], [7.304, 8.705, 6.308], [2.343, 10.427, 10.705], [1.075, 6.166, 9.341], [10.295, 6.821, 13.225], [8.766, 10.426, 9.802], [6.16, 5.673, 10.261], [3.38, 9.324, 10.159], [2.895, 5.353, 11.281], [7.601, 5.665, 6.39], [6.919, 4.729, 9.144], [7.519, 10.02, 10.771], [7.471, 3.611, 15.532], [7.612, 5.646, 8.012], [2.105, 4.993, 9.878], [9.173, 5.46, 5.944], [7.953, 0.428, 13.846], [2.057, 3.175, 7.931], [10.387, 9.056, 6.351], [0.855, 9.883, 10.327], [5.102, 0.3, 6.336], [5.7, 5.321, 11.8], [5.566, 8.991, 8.686], [1.715, 5.31, 12.386], [7.935, 9.354, 13.57], [8.276, 3.862, 11.618], [7.103, 7.134, 5.853], [5.597, 6.476, 12.936], [1.957, 2.213, 5.517], [0.209, 5.833, 12.052], [1.336, 4.87, 6.034], [8.14, 9.096, 11.968], [6.921, 4.406, 12.322], [4.245, 4.566, 11.686], [0.219, 6.628, 10.634], [2.687, 1.36, 9.986], [6.54, 8.659, 13.995], [4.311, 2.37, 20.339], [9.789, 1.081, 20.1], [7.862, 6.357, 21.878], [0.874, 6.6, 24.087], [2.346, 8.065, 15.691], [7.978, 3.845, 21.701], [7.874, 5.234, 25.562], [9.624, 3.935, 25.191], [4.376, 1.351, 24.09], [4.376, 5.231, 25.559], [9.662, 4.988, 21.463], [7.729, 1.058, 21.805], [0.936, 2.332, 20.391], [7.886, 7.609, 20.233], [6.122, 9.184, 25.189], [6.127, 3.938, 25.19], [7.521, 7.143, 17.984], [6.084, -0.389, 21.443], [6.123, 7.711, 23.797], [0.875, 3.796, 21.78], [0.873, 1.349, 24.091], [0.815, 6.345, 21.926], [0.873, 8.04, 25.612], [7.872, -0.018, 25.566], [4.318, 7.527, 20.356], [9.61, -0.388, 21.463], [9.622, 9.185, 25.19], [2.625, 2.461, 23.805], [9.624, 2.461, 23.803], [7.871, 8.041, 25.609], [4.378, 2.791, 25.616], [8.43, 0.357, 16.58], [0.906, 9.069, 21.714], [4.412, 6.29, 21.96], [2.594, 1.016, 19.906], [4.371, -0.018, 25.562], [9.624, 7.711, 23.8], [2.624, 7.712, 23.8], [5.509, 1.84, 16.705], [7.874, 6.599, 24.084], [2.62, 4.913, 21.505], [5.981, 9.818, 17.053], [4.373, 6.6, 24.085], [2.625, 3.935, 25.192], [0.98, 1.099, 21.984], [0.875, 5.23, 25.56], [7.847, 9.041, 21.74], [6.14, 4.858, 21.48], [0.666, -0.037, 17.305], [5.953, 4.865, 17.547], [0.897, 7.588, 20.26], [7.787, 10.151, 19.136], [7.875, 2.792, 25.616], [9.583, 6.218, 19.872], [9.621, 5.182, 23.604], [5.499, 0.754, 19.481], [7.874, 1.348, 24.091], [4.41, 1.09, 21.9], [0.873, 2.789, 25.619], [2.616, -0.067, 23.605], [6.136, 3.259, 20.147], [2.624, 5.184, 23.605], [9.62, -0.067, 23.606], [2.624, -0.325, 21.478], [4.374, 8.039, 25.613], [6.121, -0.067, 23.605], [8.091, 2.376, 20.284], [6.061, 6.137, 19.894], [0.871, -0.019, 25.564], [6.126, 5.183, 23.602], [6.127, 2.462, 23.802], [2.622, 9.186, 25.19], [2.045, 2.675, 13.434], [7.661, 2.216, 18.29], [2.671, 8.796, 19.914], [3.359, -0.554, 17.552], [2.101, 5.396, 16.652], [9.75, 3.556, 19.847], [10.091, 0.84, 16.285], [7.884, 6.42, 14.331], [0.321, 0.656, 14.505], [2.634, 3.505, 19.937], [6.045, 8.617, 20.057], [4.345, 3.802, 21.787], [5.884, 2.929, 15.34], [1.025, 7.555, 18.129], [10.09, 6.591, 15.805], [8.863, 4.615, 17.549], [6.806, 0.518, 18.029], [2.006, 1.051, 13.838], [9.653, 8.677, 20.015], [10.29, 2.502, 16.704], [4.711, 4.135, 15.142], [4.339, 9.047, 21.803], [2.598, 6.283, 20.081], [3.138, 0.807, 15.095], [4.399, 7.344, 18.179], [5.986, 2.079, 13.632], [5.889, 6.567, 17.547], [1.357, 6.912, 16.526]]}, "run_times": ["melt and quench of 2 cells with the learned potential PET-MAD, 64 runs (172 atoms): 2,215 to 5,011 s each on 4 vCPUs (AMD EPYC, Intel Xeon).", "r²SCAN relaxation, 128 runs (172 atoms): 112 to 2,247 s each on 16 vCPUs (AMD EPYC, Intel Xeon).", "HSE06 single point, 4 runs (172 atoms): 556 to 752 s each on 16 vCPUs (AMD EPYC, Intel Xeon)."]}